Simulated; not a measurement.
{"material": "amorphous SiO₂/largely crystalline HfO₂ with an oxide layer of 75% Li and 25% Dy", "family": "dipole layers between amorphous silica and largely crystalline hafnia", "design": {"dopant": "Li", "codopant": "Dy", "share": 25}, "added_cations_1e14_per_cm2": {"Dy": 1.81, "Li": 5.44}, "method": "Learned potentials made this structure. NEP89 quenched the two films, and PET-MAD relaxed them, and then, with every mass set to 25 u, melted the middle of the stack at 5000 K, held it at 3200 K for 4.5 ps, cooled it to 1400 K in 9 ps and then to 100 K, and relaxed it. r²SCAN in our DFT code at 500 eV (PAW, Γ point, dipole correction) then relaxed it for up to 12 steps, towards 0.12 eV/Å. Atoms tagged 0 stayed where the potentials put them, and those tagged 2 moved as one body. The undoped stacks' and crystalline oxides' values were calculated beforehand in our DFT code, with the same PAW files. A threshold shift is the vacuum step of a blank, which is the same stack with a layer of HfO₂, less this stack's. The learned potential is poor for open 4f shells, so it melted Y in place of Dy, and only the DFT relaxation tells the two apart. There Dy is trivalent, with its 4f electrons held in the core, so their levels are left out of the gap.", "check_against_measurements": "This method missed its check: for six elements, differences between mean shifts were 0.32 V off, where 0.25 was allowed and predicting no change gives 0.44. That supports a large change's direction, and not its size. The other quantities are unchecked. Measured with Dy alone, in other stacks: about −0.25 V from a 1 nm cap, of which an unknown share reached the interface (Van Elshocht et al., Journal of Vacuum Science and Technology B 27, 209, 2009). No measured shift was compared for Li.", "limits": "There is no silicon channel, gate metal or fixed charge, and the layer was put at the interface by hand. The potentials have no explicit long-range electrostatics. PET-MAD's energies favour large dipoles more than r²SCAN's do, so it probably exaggerates differences between layers. The slab's free faces can set its gap. The melt's height is fixed by an assumed volume for each oxide, which the added thickness mostly repeats.", "note": "This is one small glass. Its step scatters from glass to glass by 0.6 to 1.2 V, depending on the layer, so only the mean of many is a prediction. A state's shares are as our DFT code divides it among the atoms, and another division would give other shares.", "caution": "Some of these results are doubtful; see the notes after them.", "zero_of_the_shifts": "The blank only adds HfO₂ to HfO₂, which should shift nothing, yet its vacuum step lies 0.26 ± 0.05 V from that of the stack with no layer, for an unknown cause. So the zero of these shifts is unsure by about that much, and those from the blank were mostly more negative than the measured ones.", "threshold_shift_of_all_cells_V": {"mean": -0.707, "standard_error": 0.075, "cells": 128, "mean_from_the_stack_with_no_layer": -0.443}, "r2SCAN": {"vacuum_step_hafnia_less_silica_eV": 0.494, "slab_gap_eV": 3.708, "highest_filled_state_shares": {"Si": 0.0, "O": 0.96, "Hf": 0.04, "Li": 0.0, "Dy": 0.0}, "lowest_empty_state_shares": {"Si": 0.25, "O": 0.71, "Hf": 0.01, "Li": 0.03, "Dy": 0.01}, "threshold_shift_V": -2.038, "largest_force_left_eV_per_angstrom": 0.417, "dopants": {"Dy": {"effective_coordination_number": 5.08, "oxygen_bond_angstrom": 2.247, "share_of_its_oxygens_on_Si": 0.5, "share_of_its_oxygens_on_Hf": 0.62}, "Li": {"effective_coordination_number": 2.99, "oxygen_bond_angstrom": 1.951, "share_of_its_oxygens_on_Si": 0.5, "share_of_its_oxygens_on_Hf": 0.56}}, "Si_O_Si_bridges": 45, "oxygens_on_one_Si": 7, "O_O_bonds": 0}, "structure_from_the_learned_potentials": {"cell_angstrom": [10.5, 10.5, 28.0], "elements": "Si O Si Si Si O O O O Si O O Si O O O O O Si O O Si O O Si Si O Si O Si O O O O Si O O Si O Si O O O Si Si O Si Si Si O Si O O O Si O O O O O O O O Si O O O O O Si O O Hf O Hf O O O O O O Hf O O O Hf Hf O Hf O O Hf Hf Hf O O Hf O Hf O O Hf Hf Hf O Hf O O O Hf O O Hf Hf Hf O O O O O O Hf O O Hf O O O O O O O O O O Hf O O Hf Hf O O O O Li Dy O Dy Li Li O O Li O Li O O Li", "tags": "00001001110001000001110011011001110110111000011011000011100110111100100022121212221221212222211121112112212222112212212112211122222111111211111111111111111111", "positions_angstrom": [[8.664, 9.329, 6.351], [10.185, 8.838, 6.29], [7.684, 6.596, 6.204], [7.259, 2.282, 8.63], [7.7, 8.976, 11.768], [2.057, 10.131, 6.272], [5.978, 1.662, 7.836], [2.944, 5.558, 11.959], [6.22, 9.447, 12.25], [2.806, 2.382, 9.179], [9.453, 3.037, 5.357], [3.985, 9.291, 7.747], [4.941, 5.082, 6.377], [10.115, 10.272, 9.651], [10.035, 4.465, 7.606], [1.264, 8.725, 8.336], [8.048, 9.364, 7.871], [1.68, 3.224, 8.403], [7.469, 8.053, 8.671], [5.183, 6.916, 12.458], [3.822, 7.326, 10.003], [2.052, 9.726, 12.422], [6.226, 5.941, 5.861], [8.746, 0.332, 5.741], [5.248, 4.348, 9.278], [4.228, 6.352, 11.307], [8.416, 2.32, 7.515], [9.204, 0.745, 10.584], [4.208, 3.147, 9.361], [5.539, 1.998, 6.29], [4.389, 0.881, 6.02], [8.674, 5.611, 11.096], [10.366, 7.584, 10.272], [7.934, 1.465, 9.848], [3.386, 0.126, 7.062], [2.196, 2.169, 10.623], [0.425, 5.02, 9.996], [2.026, 5.938, 6.225], [8.615, 10.324, 11.755], [4.88, 10.209, 11.665], [6.809, 3.772, 9.149], [6.88, 1.986, 5.368], [7.811, 8.13, 5.603], [4.512, 8.522, 9.048], [0.859, 4.606, 8.52], [10.113, 1.94, 11.262], [1.157, 2.135, 11.832], [1.22, 8.806, 6.714], [1.727, 5.112, 12.984], [5.22, 5.187, 10.635], [9.922, 4.499, 5.977], [8.8, 5.603, 5.582], [1.813, 5.718, 7.826], [5.887, 7.891, 8.53], [10.197, 6.121, 11.0], [1.159, 3.545, 12.647], [4.831, 1.244, 11.892], [4.932, 5.23, 7.981], [3.539, 5.602, 5.759], [1.702, 9.326, 10.893], [9.952, 1.442, 14.032], [0.9, 5.006, 5.461], [4.753, 9.726, 10.114], [0.593, 8.956, 9.788], [7.715, 8.308, 10.242], [8.277, 7.903, 12.785], [4.967, 3.49, 6.066], [1.839, 7.519, 5.972], [0.477, 6.064, 12.426], [8.409, 1.913, 5.944], [7.998, 6.759, 7.819], [3.024, 1.074, 8.305], [6.318, 5.266, 21.117], [7.43, 3.516, 20.826], [5.239, 0.009, 18.428], [10.151, 0.014, 20.629], [0.69, 3.392, 16.691], [7.76, 1.767, 22.64], [7.705, 2.634, 15.335], [4.951, 1.763, 22.592], [10.15, 3.509, 20.625], [3.654, 0.013, 22.215], [9.251, 9.252, 15.237], [2.181, 0.012, 20.823], [7.431, 0.018, 20.827], [2.054, 1.764, 17.029], [1.066, 1.763, 21.106], [3.52, 6.344, 16.869], [1.068, 8.763, 21.108], [2.509, 8.764, 22.638], [2.509, 1.766, 22.632], [8.906, 3.513, 22.213], [1.068, 5.262, 21.107], [10.264, 3.44, 18.511], [8.979, 1.722, 18.468], [5.595, 8.572, 18.382], [6.319, 8.767, 21.115], [5.684, 3.131, 16.852], [8.775, 5.648, 16.315], [8.85, 5.303, 14.363], [4.902, 0.016, 20.632], [5.441, 6.868, 17.04], [0.392, 0.044, 14.861], [8.905, 0.016, 22.215], [7.762, 5.264, 22.643], [1.862, 5.231, 16.647], [10.203, 1.764, 22.585], [4.952, 5.265, 22.591], [2.18, 7.013, 20.825], [6.315, 1.766, 21.116], [3.052, 3.628, 17.508], [0.096, 6.269, 16.658], [3.654, 7.012, 22.217], [3.652, 3.513, 22.216], [10.153, 10.342, 18.581], [10.148, 7.012, 20.625], [4.952, 8.763, 22.588], [0.462, 0.382, 16.839], [2.509, 5.263, 22.637], [7.685, 7.09, 17.028], [6.071, 1.892, 18.995], [8.908, 7.014, 22.216], [7.762, 8.77, 22.642], [1.014, 1.8, 18.954], [4.755, 3.631, 18.522], [1.112, 9.055, 13.538], [4.901, 7.014, 20.632], [10.204, 5.262, 22.582], [4.901, 3.514, 20.633], [2.181, 3.515, 20.82], [10.204, 8.759, 22.584], [6.631, 0.339, 16.915], [5.85, 8.326, 15.649], [3.611, 0.798, 17.844], [6.168, 5.585, 15.389], [7.654, 9.05, 16.414], [0.911, 5.099, 18.882], [7.43, 7.017, 20.832], [7.463, 2.178, 17.284], [5.898, 3.688, 14.9], [1.72, 0.839, 12.634], [4.313, 3.165, 14.028], [6.888, 3.798, 13.035], [8.527, 4.125, 17.593], [3.391, 1.609, 13.863], [8.945, 3.202, 13.632], [3.656, 9.485, 12.592], [7.202, 5.983, 12.891], [0.216, 7.054, 18.728], [5.099, 8.303, 13.868], [2.214, 1.032, 15.213], [5.688, 5.323, 18.633], [5.192, 2.922, 12.343], [8.552, 9.382, 18.132], [8.324, 5.065, 9.297], [1.913, 5.238, 14.56], [0.832, 8.84, 19.04], [9.903, 7.958, 13.812]]}, "structure_after_r2SCAN": {"cell_angstrom": [10.5, 10.5, 28.0], "elements": "Si O Si Si Si O O O O Si O O Si O O O O O Si O O Si O O Si Si O Si O Si O O O O Si O O Si O Si O O O Si Si O Si Si Si O Si O O O Si O O O O O O O O Si O O O O O Si O O Hf O Hf O O O O O O Hf O O O Hf Hf O Hf O O Hf Hf Hf O O Hf O Hf O O Hf Hf Hf O Hf O O O Hf O O Hf Hf Hf O O O O O O Hf O O Hf O O O O O O O O O O Hf O O Hf Hf O O O O Li Dy O Dy Li Li O O Li O Li O O Li", "tags": "00001001110001000001110011011001110110111000011011000011100110111100100022121212221221212222211121112112212222112212212112211122222111111211111111111111111111", "positions_angstrom": [[8.664, 9.329, 6.351], [10.185, 8.838, 6.29], [7.684, 6.596, 6.204], [7.259, 2.282, 8.63], [7.816, 9.022, 11.736], [2.057, 10.131, 6.272], [5.978, 1.662, 7.836], [2.967, 5.56, 11.773], [6.35, 9.538, 12.191], [2.748, 2.355, 9.255], [9.453, 3.037, 5.357], [3.985, 9.291, 7.747], [4.941, 5.082, 6.377], [10.188, 10.291, 9.601], [10.035, 4.465, 7.606], [1.264, 8.725, 8.336], [8.048, 9.364, 7.871], [1.68, 3.224, 8.403], [7.469, 8.053, 8.671], [5.151, 7.037, 12.334], [3.793, 7.335, 9.92], [2.188, 9.619, 12.295], [6.226, 5.941, 5.861], [8.746, 0.332, 5.741], [5.223, 4.328, 9.267], [4.239, 6.384, 11.211], [8.416, 2.32, 7.515], [9.242, 0.776, 10.486], [4.177, 3.138, 9.393], [5.539, 1.998, 6.29], [4.389, 0.881, 6.02], [8.723, 5.57, 11.174], [10.268, 7.608, 10.201], [7.881, 1.381, 9.805], [3.386, 0.126, 7.062], [2.132, 2.212, 10.7], [0.419, 5.077, 9.969], [2.026, 5.938, 6.225], [8.762, 10.348, 11.706], [5.006, 10.252, 11.59], [6.794, 3.758, 9.145], [6.88, 1.986, 5.368], [7.811, 8.13, 5.603], [4.512, 8.522, 9.048], [0.859, 4.606, 8.52], [10.076, 2.071, 10.995], [0.995, 2.121, 11.957], [1.22, 8.806, 6.714], [1.774, 5.18, 12.831], [5.25, 5.226, 10.577], [9.922, 4.499, 5.977], [8.8, 5.603, 5.582], [1.813, 5.718, 7.826], [5.887, 7.891, 8.53], [10.2, 6.165, 10.982], [1.105, 3.705, 12.469], [4.924, 1.29, 11.799], [4.932, 5.23, 7.981], [3.539, 5.602, 5.759], [1.782, 9.124, 10.821], [10.475, 1.797, 13.404], [0.9, 5.006, 5.461], [4.827, 9.742, 10.065], [0.59, 8.933, 9.768], [7.726, 8.323, 10.23], [8.41, 7.945, 12.731], [4.967, 3.49, 6.066], [1.839, 7.519, 5.972], [0.566, 6.233, 12.349], [8.409, 1.913, 5.944], [7.998, 6.759, 7.819], [3.024, 1.074, 8.305], [6.705, 5.28, 20.684], [7.816, 3.53, 20.393], [5.553, 0.053, 18.031], [10.538, 0.028, 20.196], [0.999, 3.437, 16.319], [8.147, 1.781, 22.207], [7.975, 2.603, 14.85], [5.338, 1.778, 22.159], [10.537, 3.523, 20.191], [4.04, 0.028, 21.782], [9.424, 9.556, 14.81], [2.568, 0.027, 20.39], [7.818, 0.032, 20.394], [2.389, 1.833, 16.601], [1.453, 1.777, 20.672], [3.764, 6.474, 16.614], [1.455, 8.778, 20.675], [2.896, 8.779, 22.205], [2.895, 1.78, 22.198], [9.292, 3.528, 21.78], [1.454, 5.276, 20.674], [10.572, 3.393, 18.121], [9.312, 1.695, 18.021], [5.962, 8.616, 17.974], [6.705, 8.782, 20.682], [6.023, 3.104, 16.479], [9.158, 5.682, 16.072], [8.983, 5.37, 14.146], [5.289, 0.03, 20.199], [5.691, 6.911, 16.712], [0.622, 0.206, 14.448], [9.292, 0.03, 21.782], [8.149, 5.279, 22.209], [2.154, 5.307, 16.431], [10.59, 1.779, 22.152], [5.339, 5.279, 22.158], [2.567, 7.028, 20.391], [6.702, 1.781, 20.683], [3.402, 3.673, 17.096], [0.409, 6.436, 16.356], [4.041, 7.027, 21.783], [4.038, 3.528, 21.782], [10.497, 10.332, 18.148], [10.535, 7.027, 20.192], [5.338, 8.777, 22.155], [0.744, 0.491, 16.396], [2.896, 5.278, 22.204], [7.94, 7.085, 16.55], [6.444, 1.893, 18.572], [9.294, 7.028, 21.783], [8.148, 8.784, 22.209], [1.368, 1.804, 18.522], [5.092, 3.627, 18.126], [1.347, 8.975, 13.5], [5.287, 7.028, 20.199], [10.59, 5.276, 22.148], [5.287, 3.528, 20.2], [2.568, 3.53, 20.387], [10.59, 8.773, 22.151], [6.923, 0.35, 16.494], [6.102, 8.318, 15.248], [3.949, 0.878, 17.434], [6.172, 5.58, 14.998], [7.904, 9.094, 16.017], [1.259, 5.104, 18.443], [7.817, 7.031, 20.399], [7.806, 2.171, 16.823], [6.041, 3.661, 14.548], [1.717, 0.673, 12.401], [4.409, 3.201, 13.762], [6.94, 3.96, 12.712], [8.828, 4.093, 17.229], [3.696, 1.58, 13.444], [9.035, 3.455, 13.14], [3.794, 9.512, 12.495], [7.127, 6.179, 12.988], [0.564, 7.131, 18.319], [5.003, 8.395, 13.732], [2.515, 1.055, 14.805], [6.02, 5.318, 18.18], [5.183, 3.069, 12.036], [8.914, 9.338, 17.686], [8.26, 5.064, 9.422], [2.116, 5.333, 14.365], [1.223, 8.877, 18.588], [10.162, 7.951, 13.651]]}, "notes_on_the_results": {"known_limit": "Where our DFT code holds a lanthanide's 4f shell in the core, it uses pslibrary's PAW files with an added f projector. That projector was set by agreement with VASP, so a repeat in VASP isn't wholly independent. "}, "run_times": ["melt and quench of 2 cells with the learned potential PET-MAD, 64 runs (158 atoms): 2,567 to 4,824 s each on 4 vCPUs (AMD EPYC, Intel Xeon).", "r²SCAN relaxation in our DFT code, 128 runs (158 atoms): 110 to 700 s each on 16 vCPUs (AMD EPYC, Intel Xeon).", "HSE06 single point in our DFT code, 4 runs (158 atoms): 462 to 659 s each on 16 vCPUs (AMD EPYC)."]}